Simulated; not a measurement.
{"formula": "PbICl", "space_group": "Pnma", "property": "a calculation that gave no result", "of": {"calculation": "the vibrations' shifts with pressure"}, "method": {"name": "the vibrations' shifts with pressure, for the crystal as relaxed in r²SCAN+rVV10", "program": "dft"}, "notes": ["The remaining notes are on the crystal's structure and ground state.", "Without spin–orbit coupling, the gap in r²SCAN+rVV10 of a halide of Tl or Pb is typically about 10% too narrow.", "With spin–orbit coupling a gap in r²SCAN+rVV10 is usually too narrow, so it needn't be nearer the real one than the gap without."], "caution": "Some of these results are doubtful; see the notes after them.", "structure": {"cell": {"a": 8.177, "b": 4.59, "c": 9.634}, "sites": [["Pb", "4c", 0.2069, 0.25, 0.1237], ["I", "4c", 0.4689, 0.25, 0.8304], ["Cl", "4c", 0.3598, 0.25, 0.4405]], "relaxed_in": "r²SCAN+rVV10", "starting_structure": "a calculated one from the Materials Project"}, "ground_state": {"method": "r²SCAN+rVV10", "program": "dft", "energy_above_hull_meV_per_atom": 0, "magnetic_order": "none"}, "notes_on_the_results": {"notes": ["No shifts with pressure are given, since the cell's shape doesn't follow smoothly.", "The remaining notes are on the crystal's structure and ground state.", "Learned potentials relaxed some other structures of this formula and put them higher, and DFT didn't calculate them, so one may still be lower."]}, "run_times": {"this_calculation": ["r²SCAN+rVV10 relaxation in a fixed cell, 8 runs (12 atoms, 108 k-points): from 9 s (1 step) to 32 s (6 steps) on 16 vCPUs (AMD EPYC), summing to 3.1 min."]}}